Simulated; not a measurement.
{"formula": "KPuF6", "space_group": "P-31c", "property": "magnetic ordering temperature, exchange couplings and magnons", "method": {"name": "r²SCAN+U (U = 1 eV on Pu) fit to collinear orders' energies, with a classical Monte Carlo", "program": "The DFT code and UppASD 6.0.2", "known_error": "Our tests had too few crystals with such spins to give its error."}, "notes": ["These values belong to the calculated collinear order, which may well not be the real one, and another order would have others.", "The couplings are from the energies of collinear orders, with the relaxed crystal held. 10 runs were made, in cells of up to 32 atoms. The k-meshes have 15 to 48 points.", "The remaining notes are on the crystal's structure and ground state.", "r²SCAN+U can choose the wrong magnetic order, or give one to a crystal that really has none."], "caution": "The crystal's structure or ground state is in some doubt; see the notes after the results.", "values": {"curie_temperature_K": null}, "structure": {"cell": {"a": 5.451, "c": 12.248}, "sites": [["K", "2c", "1/3", "2/3", 0.25], ["Pu", "2b", 0, 0, 0], ["F", "12i", 0.0005, 0.3046, 0.1003]], "relaxed_in": "r²SCAN+U (U = 1 eV on Pu)", "starting_structure": "a calculated one from the Alexandria database"}, "ground_state": {"method": "r²SCAN+U", "program": "dft", "energy_above_hull_meV_per_atom": 0, "magnetic_order": "ferromagnetic", "kind_of_order_is_decided_in_this_method": false}, "notes_on_the_results": {"notes": ["Because of the f moments of Pu, none of the figures below is given as a value.", "They are fitted to E = −Σ J e·e over pairs of unit vectors, so a positive J favours parallel spins. There are 3 couplings, out to 8.2 Å, which take in those of longer bonds. The fit has no separate term for one bond within that reach, at 8.20 Å, so its coupling is either missing or taken in by others. The fit misses the energies by 0.00 meV per spin, where those energies span 0.00 meV per spin. The spins are Pu 3.0 μB, by the orders' net moments. Spin–orbit coupling is left out, and the functional describes the f moments of Pu badly, so what follows may be far from the truth.", "No coupling reaches 0.01 meV, so its spins are as good as free, and there are no values.", "The remaining notes are on the crystal's structure and ground state.", "The ground state's moments on plutonium are the spins alone, without the orbital moments that spin–orbit coupling brings. The real moments on plutonium, and their order, may be quite different, or they may vanish.", "The magnetic order is undecided, since the lowest states are too close to rank with confidence."]}, "run_times": {"this_property": ["r²SCAN+U single point, 2 runs (16 atoms, 48 k-points, spin-polarised): 31 to 37 s each on 4 vCPUs (Intel Xeon).", "r²SCAN+U single point, 8 runs (32 atoms, spin-polarised): from 13 s (16 k-points) to 42 s (15 k-points) on 16 vCPUs, summing to 3.5 min.", "Together these used 61 vCPU-minutes."]}}